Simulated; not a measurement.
{"formula": "CaTa4O11", "space_group": "P6_322", "property": "the gap and the moments in a hybrid functional", "method": {"name": "a hybrid functional, starting from the crystal as relaxed in r²SCAN", "program": "dft", "settings": {"hybrid": "r2SCAN0"}, "run_in": "r²SCAN0", "as_run": ["The DFT code calculated the crystal as relaxed in r²SCAN, with no atom moved, in r²SCAN0, which has 25% exact exchange at every range, with the rest of exchange and correlation from r²SCAN."], "in_general": "Bands and any moments are made self-consistent in the hybrid from the ground state's magnetic order, with atoms held and without spin–orbit coupling. The less a crystal screens, the more exact exchange it needs. In our tests against 125 nonmagnetic solids' measured gaps, HSE06 was mostly nearer where PBE0 gave under 5 eV, which averaged 0.5 too wide. PBE0 was nearer above. Beyond 6.5 eV both fell short. The DFT code gives the levels and the moments, and our own scripts find the band edges among them."}, "notes": ["The DFT code calculated the crystal as relaxed in r²SCAN, with no atom moved, in r²SCAN0, which has 25% exact exchange at every range, with the rest of exchange and correlation from r²SCAN."], "values": {"band_gap_by_r²SCAN0_in_eV": 6.21}, "structure": {"cell": {"a": 6.222, "c": 12.287}, "sites": [["Ca", "2c", "1/3", "2/3", 0.25], ["Ta", "2d", "1/3", "2/3", 0.75], ["Ta", "6g", 0.6414, 0, 0], ["O", "4f", "1/3", "2/3", 0.034], ["O", "6g", 0.2457, 0, 0], ["O", "12i", 0.0545, 0.4343, 0.6557]], "relaxed_in": "r²SCAN", "starting_structure": "a measured one from the Crystallography Open Database"}, "notes_on_the_results": {"notes": ["Band gap (r²SCAN0): 6.21 eV, indirect, from A to a point near k = (0.32, 0.32, 0.2). The least direct gap is 6.29 eV, at a point near k = (0, 0, 0.25). r²SCAN's own gap is 4.09 eV, and its least direct gap is 4.15 eV. Here k is in the reciprocal axes of the conventional cell."]}, "run_times": {"this_calculation": ["r²SCAN0 single point with band energies (32 atoms, 18 k-points, bands at 4 k-points): 68 s on 16 vCPUs (AMD EPYC)."]}}